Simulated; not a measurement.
{"material": "amorphous Zr₄₆Zn₃₀Hf₁₄Ta₁₀ oxide", "nominal_atomic_percent": {"Hf": 5.09, "O": 63.64, "Ta": 3.64, "Zn": 10.91, "Zr": 16.73}, "how_its_cells_were_made": "The learned potential PET-MAD-S 1.6 cooled 6 melts of about 101 atoms (starting temperature 3300 to 4100 K) at 72 to 91 K/ps, with its pressure corrected to DFT's, to 45% of their starting temperature, and then to 300 K in a few ps. VASP, in r²SCAN+rVV10 without spin, then relaxed each glass's atoms and volume at 0 K. Springs kept the hot anions from pairing. So fast a quench leaves more disorder than a real glass has, and the composition may really crystallise or unmix.", "cell": "Number 2 of 6. One cell's values scatter about the glass's.", "atoms_in_the_cell": {"Hf": 5, "O": 65, "Ta": 4, "Zn": 11, "Zr": 17}, "structure": {"method": "A learned potential's quench, last relaxed in r²SCAN+rVV10 by our DFT code.", "cubic_cell_side_angstrom": 10.892, "positions_angstrom": {"Hf": [[4.47, 4.7, 4.77], [5.55, 10.21, 9.8], [8.53, 3.92, 7.83], [3.16, 7.58, 9.29], [6.4, 9.97, 5.22]], "O": [[0.47, 8.95, 3.74], [1.09, 3.23, 7.35], [1.95, 6.43, 7.97], [3.6, 8.89, 0.14], [5.61, 0.5, 8.06], [0.94, 3.67, 4.5], [1.35, 1.16, 9.63], [6.86, 2.71, 7.78], [10.07, 4.62, 2.91], [2.37, 0.69, 1.65], [4.82, 6.94, 2.14], [9.85, 9.54, 5.82], [0.44, 0.96, 6.14], [7.62, 3.58, 2.75], [8.98, 8.79, 1.67], [9.64, 5.9, 0.62], [0.83, 9.66, 1.1], [3.41, 3.71, 6.23], [7.42, 9.84, 9.02], [9.71, 5.26, 8.97], [0.94, 6.68, 1.9], [10.21, 7.56, 7.14], [1.28, 7.43, 10.28], [7.21, 4.84, 9.04], [1.96, 8.66, 6.03], [6.2, 9.6, 0.74], [0.16, 6.38, 4.81], [0.5, 2.95, 1.28], [10.78, 0.74, 3.29], [5.8, 3.24, 5.35], [4.69, 8.85, 6.02], [5.69, 6.05, 5.62], [2.85, 4.61, 1.8], [3.98, 0.51, 10.32], [2.33, 0.44, 4.43], [8.52, 1.06, 1.6], [6.85, 1.18, 10.27], [2.98, 6.12, 4.37], [9.63, 2.65, 9.25], [8.51, 4.8, 5.99], [5.46, 3.78, 0.31], [7.41, 7.34, 8.33], [2.37, 9.47, 8.76], [9.21, 2.49, 4.45], [7.01, 5.92, 0.77], [1.48, 4.41, 9.89], [9.15, 2.07, 6.98], [4.42, 6.02, 8.13], [9.55, 7.98, 9.82], [5.27, 4.49, 2.97], [9.73, 10.77, 8.35], [3.08, 9.16, 3.13], [5.26, 0.71, 5.32], [3.31, 2.8, 3.81], [7.35, 8.27, 6.05], [7.77, 10.79, 6.59], [8.77, 3.49, 0.71], [3.11, 1.13, 7.08], [4.09, 3.27, 8.64], [5.89, 1.17, 2.21], [8.04, 6.41, 3.43], [3.83, 6.09, 10.64], [4.9, 8.57, 8.75], [8.0, 10.75, 4.08], [6.07, 9.3, 3.34]], "Ta": [[8.36, 5.25, 2.07], [1.46, 10.49, 3.02], [0.26, 8.18, 5.49], [4.69, 5.21, 1.35]], "Zn": [[7.61, 6.48, 5.23], [1.92, 5.78, 0.36], [3.08, 10.04, 6.98], [0.15, 6.84, 8.71], [3.16, 1.69, 9.1], [10.1, 4.41, 4.98], [7.51, 3.32, 4.69], [3.36, 8.04, 4.73], [5.36, 4.55, 9.32], [2.34, 2.61, 2.03], [4.77, 1.58, 3.65]], "Zr": [[2.19, 10.42, 10.62], [7.67, 10.17, 2.14], [0.08, 1.47, 8.08], [2.01, 2.21, 5.47], [4.64, 8.83, 1.92], [8.16, 6.41, 9.97], [2.5, 4.53, 8.02], [9.78, 2.4, 2.45], [5.07, 2.08, 6.92], [10.6, 7.99, 0.8], [10.48, 3.96, 10.57], [8.74, 8.96, 7.68], [9.41, 0.65, 5.39], [5.68, 7.38, 7.24], [6.86, 2.33, 0.98], [1.31, 5.44, 3.39], [7.79, 0.92, 8.44]]}}, "density": {"method": "The volume that VASP's r²SCAN+rVV10 gave after the learned potential's quench.", "known_error": "It was 4% from the measured density (root mean square) in 45 oxide glasses and dense films.", "g_per_cm3": 6.33}, "thermal_conductivity": {"method": "Calculated by the harmonic theory of Allen and Feldman, in r²SCAN+rVV10 without spin, by our plane-wave PAW DFT code. That relaxed the cell's atoms again at its volume, to 0.003 eV/Å, and found its force constants by perturbation theory, at 500 eV and Γ. They were interpolated to 4×4×4 wavevectors, with the long-ranged forces of the Born charges. A mode's diffusivity sums its couplings to the others by the heat flux, and we gave that sum's delta function a Gaussian's standard deviation of 1 meV, which is four spacings of the lower half of the modes. The modes have Bose–Einstein statistics, and the structure is frozen at every temperature. Anharmonicity, the long free paths of sound waves, any electrons' heat and a film's interfaces are left out.", "known_error": "It usually reads low, and it failed its check on films. For about 55 bulk oxide glasses at room temperature, it gave a median 0.8 of the measured value, and 0.65 to 1.1 for eight in ten. About a quarter of those were measured as diffusivities, which we multiplied by our own heat capacities. For 19 oxide and nitride films the median was 0.8 too, but that range was 0.5 to 1.6, and it predicted the changes between one laboratory's films no better than assuming none. In–Zn and In–Ga–Zn oxides read 0.45 to 0.75, and no oxide of Hf or Zr could be checked. Other temperatures are nearly unchecked, and the cold values can be much lower still, as Si₃N₄'s was at 100 K.", "at_300_k_w_per_m_k": 0.868, "along_x_y_and_z_at_300_k_w_per_m_k": [0.887, 0.828, 0.889], "by_temperature_w_per_m_k": {"100 K": 0.426, "150 K": 0.596, "200 K": 0.719, "250 K": 0.806, "300 K": 0.868, "400 K": 0.945, "500 K": 0.987, "600 K": 1.01}}, "dielectric_response": {"method": "Perturbation theory in r²SCAN+rVV10 by our DFT code, on a shifted 2×2×2 mesh, with the ions' part from the harmonic modes at Γ. One soft mode can dominate that part in a cell.", "known_error": "These weren't themselves checked against measurements. In 356 oxide cells both constants were a median 2% above those of a method in VASP, whose static constant erred by about 25% against measured oxides. That one was 1.6 to 1.8 times too high for five of nine films with much La or Zr, and only 0.4 to 0.6 of the four highest measured constants, those of Nb₂O₅, SrTa₂O₆, LaLuO₃ and a bismuth borate.", "electronic_dielectric_constant": 4.4, "static_dielectric_constant": 20.8, "mean_born_charges_e": {"Hf": 5.13, "O": -2.49, "Ta": 5.92, "Zn": 2.22, "Zr": 5.16}}, "run_times": ["r²SCAN+rVV10 relaxation, perturbation theory with a field and Allen–Feldman sums in our DFT code (102 atoms): 521 s on 16 vCPUs (AMD EPYC)."]}